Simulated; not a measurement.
{"series": "Defects on Mg's site in MgO, at a charge of 0, as scatterers of heat", "what_changes": "the guest", "about": "These values are gathered from the members' own records, and the series may have further members that aren't given here. A pair of members is compared in the methods that have both. The methods disagree on it if two put it in opposite orders, each by more than any stated margin, and it's otherwise too close to tell if one is within that margin. Signs are counted likewise. A percentage is null where the mean size is within the margin. Agreement between methods doesn't show that they're right.", "quantities": [{"quantity": "the thermal resistivity that 1e20 defects per cm³ add at 300 K, in m K/kW", "methods_and_checks": ["Each value is from VASP's force constants in that method, our T-matrix for one defect, and phono3py's Boltzmann equation, with our own sum over the three lowest branches. HSE06 and PBEsol take part of their force constants from r²SCAN, so the three aren't independent. Scattering by free carriers is left out, and for dopants that give them the measured added resistivity is typically four times r²SCAN's. For other impurities r²SCAN's is typically off by a factor of 1.6, either way. Both missed our pass mark of 1.5. Defects nearly always lower the conductivity, so the tally of signs says little here."], "members": [{"member": "Be", "note": "In r²SCAN the guest has moved 0.6 Å off the site of the Mg that it replaces, so it isn't a plain substitution.", "r²SCAN": 4.91, "HSE06": 4.89, "PBEsol": 5.36}, {"member": "B", "note": "In r²SCAN the guest has moved 0.7 Å off the site of the Mg that it replaces, so it isn't a plain substitution.", "r²SCAN": 7.11, "HSE06": 7.23, "PBEsol": 7.81}, {"member": "Ca", "r²SCAN": 2.81, "HSE06": 2.65, "PBEsol": 2.71}, {"member": "V", "r²SCAN": 2.22, "HSE06": 2.08, "PBEsol": 2.36}, {"member": "Cr", "r²SCAN": 7.75, "PBEsol": 4.93}, {"member": "Mn", "r²SCAN": 3.68, "HSE06": 3.53, "PBEsol": 3.61}, {"member": "Co", "r²SCAN": 3.7}, {"member": "Ni", "r²SCAN": 3.52, "HSE06": 3.3, "PBEsol": 3.86}, {"member": "Cu", "r²SCAN": 5.37, "HSE06": 6.61}, {"member": "Zn", "r²SCAN": 3.63, "HSE06": 3.53, "PBEsol": 3.67}, {"member": "Ge", "r²SCAN": 6.55, "HSE06": 6.32, "PBEsol": 6.57}, {"member": "As", "r²SCAN": 10.7, "HSE06": 9.47, "PBEsol": 10.4}, {"member": "Sr", "r²SCAN": 7.75, "HSE06": 7.83, "PBEsol": 8.02}, {"member": "Nb", "r²SCAN": 7.17, "HSE06": 6.77, "PBEsol": 7.3}, {"member": "Pd", "r²SCAN": 6.48, "HSE06": 6.21, "PBEsol": 6.51}, {"member": "Cd", "r²SCAN": 6.52, "HSE06": 6.42, "PBEsol": 6.43}, {"member": "Sn", "r²SCAN": 10.3, "HSE06": 10.5, "PBEsol": 10.2}, {"member": "Ba", "r²SCAN": 12.1, "HSE06": 12.3, "PBEsol": 12.4}, {"member": "Pt", "r²SCAN": 8.76, "HSE06": 8.59, "PBEsol": 8.8}, {"member": "Pb", "r²SCAN": 11.8, "HSE06": 12.2, "PBEsol": 12.1}], "agreement": {"all methods": {"on_each_member's_sign": {"agree": 19, "disagree": 0}, "on_each_pair's_order": {"agree": 153, "disagree": 16, "too_close_to_tell": 1}}, "HSE06 against r²SCAN": {"on_each_member's_sign": {"agree": 18, "disagree": 0}, "on_each_pair's_order": {"agree": 146, "disagree": 6, "too_close_to_tell": 1}, "mean_difference": -0.0528, "mean_absolute_difference_as_percent_of_the_mean_size": 4.5, "mean_absolute_difference_in_changes_between_members_as_percent_of_their_mean_size": 12.9}, "PBEsol against r²SCAN": {"on_each_member's_sign": {"agree": 18, "disagree": 0}, "on_each_pair's_order": {"agree": 141, "disagree": 11, "too_close_to_tell": 1}, "mean_difference": -0.04, "mean_absolute_difference_as_percent_of_the_mean_size": 5.0, "mean_absolute_difference_in_changes_between_members_as_percent_of_their_mean_size": 16.2}}}, {"quantity": "the fall in the conductivity, as a mean over directions, at 300 K with 1e20 defects per cm³, in per cent", "methods_and_checks": ["Each value is from VASP's force constants in that method, our T-matrix for one defect, and phono3py's Boltzmann equation, with our own sum over the three lowest branches. HSE06 and PBEsol take part of their force constants from r²SCAN, so the three aren't independent. Scattering by free carriers is left out, and for dopants that give them the measured added resistivity is typically four times r²SCAN's. For other impurities r²SCAN's is typically off by a factor of 1.6, either way. Both missed our pass mark of 1.5. Defects nearly always lower the conductivity, so the tally of signs says little here."], "members": [{"member": "Be", "note": "In r²SCAN the guest has moved 0.6 Å off the site of the Mg that it replaces, so it isn't a plain substitution.", "r²SCAN": 19.8, "HSE06": 20.0, "PBEsol": 21.3}, {"member": "B", "note": "In r²SCAN the guest has moved 0.7 Å off the site of the Mg that it replaces, so it isn't a plain substitution.", "r²SCAN": 26.4, "HSE06": 27.0, "PBEsol": 28.3}, {"member": "Ca", "r²SCAN": 12.4, "HSE06": 12.0, "PBEsol": 12.1}, {"member": "V", "r²SCAN": 10.1, "HSE06": 9.6, "PBEsol": 10.6}, {"member": "Cr", "r²SCAN": 28.1, "PBEsol": 20.0}, {"member": "Mn", "r²SCAN": 15.6, "HSE06": 15.3, "PBEsol": 15.4}, {"member": "Co", "r²SCAN": 15.7}, {"member": "Ni", "r²SCAN": 15.1, "HSE06": 14.5, "PBEsol": 16.3}, {"member": "Cu", "r²SCAN": 21.3, "HSE06": 25.3}, {"member": "Zn", "r²SCAN": 15.5, "HSE06": 15.3, "PBEsol": 15.6}, {"member": "Ge", "r²SCAN": 24.8, "HSE06": 24.5, "PBEsol": 24.9}, {"member": "As", "r²SCAN": 34.9, "HSE06": 32.7, "PBEsol": 34.5}, {"member": "Sr", "r²SCAN": 28.1, "HSE06": 28.6, "PBEsol": 28.9}, {"member": "Nb", "r²SCAN": 26.5, "HSE06": 25.7, "PBEsol": 27.0}, {"member": "Pd", "r²SCAN": 24.6, "HSE06": 24.1, "PBEsol": 24.8}, {"member": "Cd", "r²SCAN": 24.7, "HSE06": 24.7, "PBEsol": 24.5}, {"member": "Sn", "r²SCAN": 34.2, "HSE06": 35.0, "PBEsol": 34.1}, {"member": "Ba", "r²SCAN": 37.9, "HSE06": 38.6, "PBEsol": 38.5}, {"member": "Pt", "r²SCAN": 30.6, "HSE06": 30.6, "PBEsol": 30.8}, {"member": "Pb", "r²SCAN": 37.2, "HSE06": 38.5, "PBEsol": 37.9}], "agreement": {"margin": 1.0, "all methods": {"on_each_member's_sign": {"agree": 19, "disagree": 0}, "on_each_pair's_order": {"agree": 148, "disagree": 7, "too_close_to_tell": 15}}, "HSE06 against r²SCAN": {"on_each_member's_sign": {"agree": 18, "disagree": 0}, "on_each_pair's_order": {"agree": 139, "disagree": 1, "too_close_to_tell": 13}, "mean_difference": 0.128, "mean_absolute_difference_as_percent_of_the_mean_size": 3.2, "mean_absolute_difference_in_changes_between_members_as_percent_of_their_mean_size": 12.3}, "PBEsol against r²SCAN": {"on_each_member's_sign": {"agree": 18, "disagree": 0}, "on_each_pair's_order": {"agree": 136, "disagree": 6, "too_close_to_tell": 11}, "mean_difference": -0.0556, "mean_absolute_difference_as_percent_of_the_mean_size": 3.9, "mean_absolute_difference_in_changes_between_members_as_percent_of_their_mean_size": 16.1}}}, {"quantity": "the guest's mean stiffness against being moved alone, as a change in per cent from that of the atom that it replaces", "methods_and_checks": ["Each value is from VASP's force constants in that method, our T-matrix for one defect, and phono3py's Boltzmann equation, with our own sum over the three lowest branches. HSE06 and PBEsol take part of their force constants from r²SCAN, so the three aren't independent. Scattering by free carriers is left out, and for dopants that give them the measured added resistivity is typically four times r²SCAN's. For other impurities r²SCAN's is typically off by a factor of 1.6, either way. Both missed our pass mark of 1.5."], "members": [{"member": "Be", "note": "In r²SCAN the guest has moved 0.6 Å off the site of the Mg that it replaces, so it isn't a plain substitution.", "r²SCAN": -16.0, "HSE06": -9.0, "PBEsol": -21.0}, {"member": "B", "note": "In r²SCAN the guest has moved 0.7 Å off the site of the Mg that it replaces, so it isn't a plain substitution.", "r²SCAN": 44.0, "HSE06": 56.0, "PBEsol": 48.0}, {"member": "Ca", "r²SCAN": 49.0, "HSE06": 49.0, "PBEsol": 46.0}, {"member": "V", "r²SCAN": 53.0, "HSE06": 51.0, "PBEsol": 46.0}, {"member": "Cr", "r²SCAN": 17.0, "PBEsol": 11.0}, {"member": "Mn", "r²SCAN": -2.0, "HSE06": -2.0, "PBEsol": -15.0}, {"member": "Co", "r²SCAN": -5.0}, {"member": "Ni", "r²SCAN": 3.0, "HSE06": 5.0, "PBEsol": -2.0}, {"member": "Cu", "r²SCAN": -10.0, "HSE06": -5.0}, {"member": "Zn", "r²SCAN": -18.0, "HSE06": -18.0, "PBEsol": -22.0}, {"member": "Ge", "r²SCAN": -12.0, "HSE06": -9.0, "PBEsol": -5.0}, {"member": "As", "r²SCAN": -10.0, "HSE06": -8.0, "PBEsol": -5.0}, {"member": "Sr", "r²SCAN": 66.0, "HSE06": 66.0, "PBEsol": 64.0}, {"member": "Nb", "r²SCAN": 89.0, "HSE06": 93.0, "PBEsol": 90.0}, {"member": "Pd", "r²SCAN": 40.0, "HSE06": 41.0, "PBEsol": 33.0}, {"member": "Cd", "r²SCAN": 32.0, "HSE06": 30.0, "PBEsol": 26.0}, {"member": "Sn", "r²SCAN": 11.0, "HSE06": 11.0, "PBEsol": 13.0}, {"member": "Ba", "r²SCAN": 57.0, "HSE06": 59.0, "PBEsol": 57.0}, {"member": "Pt", "r²SCAN": 32.0, "HSE06": 37.0, "PBEsol": 29.0}, {"member": "Pb", "r²SCAN": 34.0, "HSE06": 32.0, "PBEsol": 33.0}], "agreement": {"margin": 2.0, "all methods": {"on_each_member's_sign": {"agree": 17, "disagree": 0, "too_close_to_tell": 2}, "on_each_pair's_order": {"agree": 154, "disagree": 5, "too_close_to_tell": 11}}, "HSE06 against r²SCAN": {"on_each_member's_sign": {"agree": 17, "disagree": 0, "too_close_to_tell": 1}, "on_each_pair's_order": {"agree": 141, "disagree": 2, "too_close_to_tell": 10}, "mean_difference": 2.06, "mean_absolute_difference_as_percent_of_the_mean_size": 8.5, "mean_absolute_difference_in_changes_between_members_as_percent_of_their_mean_size": 10.3}, "PBEsol against r²SCAN": {"on_each_member's_sign": {"agree": 16, "disagree": 0, "too_close_to_tell": 2}, "on_each_pair's_order": {"agree": 141, "disagree": 2, "too_close_to_tell": 10}, "mean_difference": -2.39, "mean_absolute_difference_as_percent_of_the_mean_size": 13.8, "mean_absolute_difference_in_changes_between_members_as_percent_of_their_mean_size": 15.7}}}]}